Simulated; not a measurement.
{"formula": "Ni6GaSi", "space_group": "P4/mmm", "property": "electric field gradients and quadrupole couplings", "method": {"name": "r²SCAN", "program": "our DFT code", "known_error": "In our tests on 74 crystals, none a known magnet or with a U, 83 quadrupole couplings lay typically 10% from the measured ones, but small ones can be far off, and in four salts with nearly degenerate d orbitals Fe's Mössbauer splittings were mostly 1.6 to 3 times too large."}, "notes": ["The gradients are for atoms at rest. Vzz is the tensor's principal value of largest size. A coupling is the size of eQVzz/h, for the isotope's tabulated quadrupole moment Q (Stone, IAEA, INDC(NDS)-0833, 2021). A site's number counts its element's sites in the structure's order.", "The gradients are those of the magnetic state, whose order, uneven filling of the orbitals or slight distortion can give a site a gradient or an asymmetry that the structure's symmetry forbids. Where it makes a site's atoms differ, the largest is given. An NQR line leaves out the hyperfine field of that order, which would split it."], "caution": "Some of these results are doubtful; see the notes after them.", "structure": {"cell": {"a": 3.503, "c": 7.001}, "sites": [["Ni", "1a", 0, 0, 0], ["Ni", "1b", 0, 0, 0.5], ["Ni", "4i", 0, 0.5, 0.2582], ["Ga", "1c", 0.5, 0.5, 0], ["Si", "1d", 0.5, 0.5, 0.5]], "relaxed_in": "r²SCAN", "starting_structure": "a calculated one from the Materials Project"}, "values": {"sites": {"Ni1": {"Vzz_1e21_V_per_m2": -2.41, "asymmetry": 0.0, "isotope": "61Ni", "quadrupole_coupling_size_MHz": 9.44, "highest_NQR_line_MHz": 4.72}, "Ni2": {"Vzz_1e21_V_per_m2": -3.69, "asymmetry": 0.0, "isotope": "61Ni", "quadrupole_coupling_size_MHz": 14.5, "highest_NQR_line_MHz": 7.23}, "Ni3": {"Vzz_1e21_V_per_m2": -3.18, "asymmetry": 0.05, "isotope": "61Ni", "quadrupole_coupling_size_MHz": 12.4, "highest_NQR_line_MHz": 6.22}, "Ga": {"Vzz_1e21_V_per_m2": 0.67, "asymmetry": 0.0, "Vzz_axis": "along c", "isotope": "69Ga", "quadrupole_coupling_size_MHz": 2.78, "highest_NQR_line_MHz": 1.39}, "Si": {"Vzz_1e21_V_per_m2": -0.31, "asymmetry": 0.0}}}, "ground_state": {"method": "r²SCAN", "program": "our DFT code", "energy_above_hull_meV_per_atom": 0, "magnetic_order": "ferromagnetic"}, "notes_on_the_results": {"notes": ["By Löwdin's projections, Ga's p orbital along the axis of Vzz holds 0.88 electrons, and the two across it 0.87 each on average. These counts move charge from anions to cations, so they compare only between sites with like neighbours, and to about 0.03 electron. In our tests an imbalance of under 0.2 electron followed the gradient poorly.", "The gradient at Ni1, Ni2 and Ni3 is less sure than the known error says. In our repeats of gradients over 0.3 × 10²¹ V/m² that passed our other checks, our DFT code's and VASP's sizes differed by over a quarter at 17 of 48 sites of Ni and 12 of 44 of Ir, against 4% of all others.", "At Ni1, Ni2, Ni3 and Si, a coarser mesh of k-points may change the gradient by up to a quarter, or by 0.04 × 10²¹ V/m² where it is small.", "The remaining notes are on the crystal's structure and ground state.", "DFT often gives a metal weak moments that the real one lacks, so this one's may not be real."]}, "run_times": {"this_property": ["Our DFT code, r²SCAN single point with electric field gradients, 2 runs (8 atoms, spin-polarised): 43 s (2,250 k-points) and 57 s (4,624 k-points) on 16 vCPUs (AMD EPYC).", "Our DFT code, r²SCAN single point (8 atoms, 980 k-points, spin-polarised): 77 s on 4 vCPUs (AMD EPYC).", "Together these used 32 vCPU-minutes."]}}